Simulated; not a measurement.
{"formula": "La2Ir3Ga", "space_group": "R-3m", "property": "electric field gradients and quadrupole couplings", "method": {"name": "r²SCAN", "program": "dft", "known_error": "These runs use's own PAW data, which differ from the ground state's."}, "notes": ["The gradients are for atoms at rest. Vzz is the tensor's principal value of largest size. A coupling is the size of eQVzz/h, for the isotope's tabulated quadrupole moment Q (Stone, IAEA, INDC(NDS)-0833, 2021).", "Spin–orbit coupling is left out, which can move the gradients at and beside Ir. In our tests it moved some heavy elements' by next to nothing, and Bi's in Bi₂Se₃ by over half."], "caution": "Some of these results are doubtful; see the notes after them.", "values": {"sites": {"La": {"Vzz_1e21_V_per_m2": 6.59, "asymmetry": 0.0, "isotope": "139La", "quadrupole_coupling_size_MHz": 32.8, "highest_NQR_line_MHz": 7.03}, "Ir": {"Vzz_1e21_V_per_m2": 26.8, "asymmetry": 0.66, "Vzz_axis": "at 54° to its shortest bond (to Ga)", "isotope": "191Ir", "quadrupole_coupling_size_MHz": 528, "highest_NQR_line_MHz": 283}, "Ga": {"Vzz_1e21_V_per_m2": -5.86, "asymmetry": 0.0, "isotope": "69Ga", "quadrupole_coupling_size_MHz": 24.2, "highest_NQR_line_MHz": 12.1}}}, "structure": {"cell": {"a": 5.704, "c": 12.233}, "sites": [["La", "6c", 0, 0, 0.3715], ["Ir", "9d", 0.5, 0, 0.5], ["Ga", "3a", 0, 0, 0]], "relaxed_in": "r²SCAN", "starting_structure": "a calculated one from the Alexandria database"}, "ground_state": {"method": "r²SCAN", "program": "dft", "energy_above_hull_meV_per_atom": 16, "magnetic_order": "none"}, "notes_on_the_results": {"notes": ["By Löwdin's projections in the DFT code, Ir's d orbitals hold 8.06 electrons, and dxy + dx²−y² − (dxz + dyz)/2 − dz² is −0.12, with z along the axis of Vzz. These counts move charge from anions to cations, so they compare only between sites with like neighbours, and to about 0.03 electron. A positive imbalance makes Vzz more positive, but uneven p orbitals, which aren't counted, often outweigh it.", "The gradient at Ir is less sure than the known error says.", "At La and Ga, a coarser mesh of k-points may change the gradient by up to a quarter, or by 0.04 × 10²¹ V/m² where it is small."]}, "run_times": {"this_property": ["r²SCAN single point with electric field gradients (6 atoms, 16×16×16 k-mesh): 3.0 min on 4 vCPUs (Intel Xeon).", "r²SCAN single point with electric field gradients on a coarser k-mesh as a check (6 atoms, 12×12×12 k-mesh): 23 s on 4 vCPUs (Intel Xeon).", "r²SCAN single point (6 atoms, 784 k-points): 17 s on 4 vCPUs (AMD EPYC).", "Together these used 15 vCPU-minutes."]}}